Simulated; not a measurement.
{"material": "amorphous SiO₂/largely crystalline HfO₂ with an oxide layer of 75% Rb and 25% Mg", "family": "dipole layers between amorphous silica and largely crystalline hafnia", "design": {"dopant": "Rb", "codopant": "Mg", "share": 25}, "added_cations_1e14_per_cm2": {"Mg": 1.81, "Rb": 5.44}, "method": "Learned potentials made this structure. NEP89 quenched the two films, and PET-MAD relaxed them, and then, with every mass set to 25 u, melted the middle of the stack at 5000 K, held it at 3200 K for 4.5 ps, cooled it to 1400 K in 9 ps and then to 100 K, and relaxed it. r²SCAN at 500 eV (PAW, Γ point, dipole correction) then relaxed it for up to 12 steps, towards 0.12 eV/Å. Atoms tagged 0 stayed where the potentials put them, and those tagged 2 moved as one body. The undoped stacks' and crystalline oxides' values were calculated beforehand in the DFT code, with the same PAW files. A threshold shift is the vacuum step of a blank, which is the same stack with a layer of HfO₂, less this stack's.", "check_against_measurements": "This method missed its check: for six elements, differences between mean shifts were 0.32 V off, where 0.25 was allowed and predicting no change gives 0.44. That supports a large change's direction, and not its size. The other quantities are unchecked. No measured shift was compared for Rb.", "limits": "There is no silicon channel, gate metal or fixed charge, and the layer was put at the interface by hand. The potentials have no explicit long-range electrostatics. PET-MAD's energies favour large dipoles more than r²SCAN's do, so it probably exaggerates differences between layers. The slab's free faces can set its gap. The melt's height is fixed by an assumed volume for each oxide, which the added thickness mostly repeats.", "note": "This is one small glass. Its step scatters from glass to glass by 0.6 to 1.2 V, depending on the layer, so only the mean of many is a prediction. A state's shares are as the DFT code divides it among the atoms, and another division would give other shares.", "zero_of_the_shifts": "The blank only adds HfO₂ to HfO₂, which should shift nothing, yet its vacuum step lies 0.26 ± 0.05 V from that of the stack with no layer, for an unknown cause. So the zero of these shifts is unsure by about that much, and those from the blank were mostly more negative than the measured ones.", "threshold_shift_of_all_cells_V": {"mean": -1.719, "standard_error": 0.12, "cells": 122, "mean_from_the_stack_with_no_layer": -1.463}, "r2SCAN": {"vacuum_step_hafnia_less_silica_eV": -0.18, "slab_gap_eV": 3.665, "highest_filled_state_shares": {"O": 0.94, "Si": 0.05, "Hf": 0.0, "Rb": 0.01, "Mg": 0.0}, "lowest_empty_state_shares": {"O": 0.63, "Si": 0.19, "Hf": 0.05, "Rb": 0.13, "Mg": 0.01}, "threshold_shift_V": -1.234, "largest_force_left_eV_per_angstrom": 0.105, "dopants": {"Mg": {"effective_coordination_number": 4.05, "oxygen_bond_angstrom": 1.994, "share_of_its_oxygens_on_Si": 0.22, "share_of_its_oxygens_on_Hf": 0.89}, "Rb": {"effective_coordination_number": 5.78, "oxygen_bond_angstrom": 2.954, "share_of_its_oxygens_on_Si": 0.59, "share_of_its_oxygens_on_Hf": 0.5}}, "Si_O_Si_bridges": 45, "oxygens_on_one_Si": 6, "O_O_bonds": 0}, "structure_from_the_learned_potentials": {"cell_angstrom": [10.5, 10.5, 29.0], "elements": "O O O O O Si Si O Si Si Si O Si Si O O O Si O Si Si O O Si Si Si O O O O O Si O O O O O O O O Si O O O Si O O O O O O O O Si O O O Si Si O Si Si Si O Si O Si O O O O O Hf O O O Hf O Hf O O O O O O O Hf O O O Hf Hf O O O O Hf O O O O O O Hf Hf O Hf O Hf O O Hf O O Hf Hf O O Hf O Hf O Hf O Hf O Hf O O Hf O Hf O O Hf O O O O O O O Hf Hf O Rb Rb Rb O Rb Mg Mg O O Rb O Rb", "tags": "1010110000001111001011010011000100110011101000010101110010110100101101102112222212121122122122212121111111122221112221122112111222121212212112111111111111111", "positions_angstrom": [[9.676, 7.183, 10.652], [6.463, 9.793, 5.236], [8.051, 5.729, 12.197], [7.145, 3.904, 5.616], [5.378, 5.19, 12.396], [9.458, 0.64, 9.032], [5.062, 9.721, 6.074], [4.737, 3.018, 6.16], [2.286, 0.317, 6.153], [1.471, 7.931, 7.422], [6.609, 5.971, 8.509], [3.157, 4.156, 7.89], [1.045, 4.64, 13.326], [9.422, 5.677, 11.266], [1.16, 8.014, 8.974], [0.765, 3.312, 14.247], [5.326, 6.929, 8.134], [5.747, 4.28, 6.351], [3.265, 6.78, 12.53], [3.699, 2.698, 7.349], [0.255, 8.357, 10.234], [4.564, 1.853, 11.162], [3.79, 0.089, 5.517], [3.916, 5.436, 13.19], [8.681, 3.822, 6.184], [6.807, 9.943, 8.503], [10.028, 9.836, 9.929], [4.001, 8.044, 10.445], [4.597, 8.189, 5.964], [6.177, 4.528, 7.902], [0.676, 4.201, 8.528], [3.513, 1.723, 9.921], [8.748, 3.639, 7.804], [8.982, 10.395, 5.296], [0.203, 4.929, 11.938], [6.616, 5.828, 10.101], [1.889, 9.407, 6.865], [8.011, 6.479, 7.788], [9.827, 2.096, 9.726], [7.81, 0.626, 9.067], [2.21, 4.393, 9.208], [4.516, 2.015, 8.568], [6.184, 1.643, 13.246], [9.978, 0.842, 7.513], [9.97, 1.032, 5.897], [5.452, 10.163, 7.613], [8.366, 7.775, 5.474], [2.549, 3.123, 10.141], [2.732, 6.909, 7.17], [1.434, 8.14, 11.368], [0.962, 0.732, 5.289], [3.549, 1.098, 13.505], [2.617, 0.456, 9.901], [2.759, 7.173, 11.016], [9.45, 2.54, 5.537], [2.49, 1.681, 7.027], [6.174, 7.669, 11.944], [7.912, 9.303, 5.814], [5.329, 8.783, 11.064], [6.332, 9.167, 9.831], [9.066, 6.73, 6.528], [6.529, 6.133, 11.689], [4.341, 6.862, 6.825], [4.889, 5.607, 5.92], [4.856, 1.07, 12.589], [9.337, 5.275, 5.846], [9.776, 3.607, 9.038], [5.06, 9.972, 12.081], [0.046, 7.358, 6.858], [2.442, 5.82, 10.065], [9.08, 4.618, 10.09], [7.828, 9.237, 7.448], [9.583, 9.424, 22.224], [0.005, 4.298, 18.216], [9.468, 2.671, 16.478], [0.196, 0.674, 21.945], [6.914, 7.674, 23.315], [5.763, 2.424, 23.755], [4.323, 2.422, 22.235], [2.955, 9.416, 23.697], [2.062, 6.215, 19.628], [0.511, 5.924, 23.76], [9.75, 9.4, 20.133], [5.763, 5.927, 23.755], [4.602, 2.441, 19.964], [9.874, 2.5, 20.178], [6.915, 4.175, 23.32], [2.954, 5.919, 23.708], [1.822, 2.278, 19.876], [0.196, 4.172, 21.948], [9.58, 2.424, 22.227], [0.875, 7.747, 19.895], [2.918, 0.672, 21.75], [5.443, 4.172, 21.939], [2.954, 2.415, 23.714], [1.445, 0.908, 17.726], [9.582, 5.924, 22.223], [0.471, 5.759, 14.306], [0.511, 2.422, 23.764], [9.092, 5.647, 16.381], [5.334, 4.364, 17.463], [9.509, 0.771, 18.417], [7.012, 2.244, 19.113], [0.158, 4.555, 16.023], [9.043, 6.086, 18.341], [2.918, 4.072, 18.501], [10.381, 0.842, 16.398], [5.444, 7.67, 21.929], [4.326, 5.92, 22.234], [2.921, 7.66, 21.749], [8.202, 2.428, 23.692], [8.74, 9.276, 18.271], [9.252, 9.709, 16.362], [1.79, 9.491, 19.648], [1.663, 7.67, 23.334], [1.661, 4.169, 23.34], [8.171, 4.174, 21.736], [3.06, 2.728, 16.244], [3.556, 4.596, 16.554], [8.171, 0.678, 21.735], [6.912, 0.675, 23.318], [10.036, 5.956, 20.165], [0.624, 0.63, 19.72], [8.202, 9.425, 23.685], [1.329, 4.379, 19.809], [1.827, 5.518, 16.506], [5.754, 0.589, 19.485], [2.918, 4.162, 21.756], [0.512, 9.422, 23.762], [4.328, 9.42, 22.226], [4.262, 5.405, 14.759], [1.663, 0.67, 23.336], [10.342, 7.73, 18.155], [0.199, 7.675, 21.94], [5.807, 4.136, 19.355], [5.763, 9.424, 23.748], [8.203, 5.928, 23.687], [7.685, 7.518, 18.683], [8.173, 7.672, 21.733], [5.139, 9.309, 20.18], [4.453, 0.633, 18.001], [5.441, 0.674, 21.933], [8.829, 2.808, 18.561], [3.084, 2.037, 18.288], [7.774, 4.591, 18.835], [1.013, 8.243, 14.931], [6.961, 3.949, 14.834], [1.027, 0.974, 11.96], [5.264, 5.91, 20.064], [3.756, 8.283, 18.087], [2.296, 1.928, 14.61], [6.326, 7.619, 20.139], [6.983, 10.106, 18.277], [0.95, 0.569, 14.846], [6.23, 0.065, 15.529], [2.647, 4.413, 12.958], [6.872, 2.839, 10.582]]}, "structure_after_r2SCAN": {"cell_angstrom": [10.5, 10.5, 29.0], "elements": "O O O O O Si Si O Si Si Si O Si Si O O O Si O Si Si O O Si Si Si O O O O O Si O O O O O O O O Si O O O Si O O O O O O O O Si O O O Si Si O Si Si Si O Si O Si O O O O O Hf O O O Hf O Hf O O O O O O O Hf O O O Hf Hf O O O O Hf O O O O O O Hf Hf O Hf O Hf O O Hf O O Hf Hf O O Hf O Hf O Hf O Hf O Hf O O Hf O Hf O O Hf O O O O O O O Hf Hf O Rb Rb Rb O Rb Mg Mg O O Rb O Rb", "tags": "1010110000001111001011010011000100110011101000010101110010110100101101102112222212121122122122212121111111122221112221122112111222121212212112111111111111111", "positions_angstrom": [[9.684, 7.197, 10.643], [6.463, 9.793, 5.236], [8.073, 5.757, 12.193], [7.145, 3.904, 5.616], [5.404, 5.205, 12.369], [9.455, 0.655, 9.034], [5.062, 9.721, 6.074], [4.737, 3.018, 6.16], [2.286, 0.317, 6.153], [1.471, 7.931, 7.422], [6.609, 5.971, 8.509], [3.157, 4.156, 7.89], [1.091, 4.694, 13.287], [9.443, 5.688, 11.259], [1.157, 8.027, 8.965], [0.811, 3.404, 14.246], [5.326, 6.929, 8.134], [5.747, 4.28, 6.351], [3.309, 6.828, 12.481], [3.699, 2.698, 7.349], [0.258, 8.37, 10.226], [4.566, 1.871, 11.158], [3.79, 0.089, 5.517], [3.949, 5.496, 13.163], [8.681, 3.822, 6.184], [6.807, 9.943, 8.503], [10.022, 9.844, 9.917], [4.005, 8.081, 10.403], [4.597, 8.189, 5.964], [6.177, 4.528, 7.902], [0.676, 4.201, 8.528], [3.511, 1.74, 9.927], [8.748, 3.639, 7.804], [8.982, 10.395, 5.296], [0.234, 4.93, 11.89], [6.635, 5.836, 10.095], [1.889, 9.407, 6.865], [8.011, 6.479, 7.788], [9.82, 2.107, 9.728], [7.806, 0.637, 9.048], [2.211, 4.404, 9.206], [4.516, 2.015, 8.568], [6.24, 1.669, 13.191], [9.978, 0.842, 7.513], [9.97, 1.032, 5.897], [5.452, 10.163, 7.613], [8.366, 7.775, 5.474], [2.561, 3.14, 10.138], [2.732, 6.909, 7.17], [1.444, 8.164, 11.345], [0.962, 0.732, 5.289], [3.614, 1.145, 13.537], [2.615, 0.474, 9.889], [2.771, 7.203, 10.985], [9.45, 2.54, 5.537], [2.49, 1.681, 7.027], [6.182, 7.686, 11.923], [7.912, 9.303, 5.814], [5.33, 8.8, 11.054], [6.349, 9.165, 9.827], [9.066, 6.73, 6.528], [6.551, 6.151, 11.679], [4.341, 6.862, 6.825], [4.889, 5.607, 5.92], [4.89, 1.092, 12.581], [9.337, 5.275, 5.846], [9.774, 3.617, 9.042], [5.063, 9.995, 12.059], [0.046, 7.358, 6.858], [2.449, 5.844, 10.037], [9.074, 4.634, 10.082], [7.828, 9.237, 7.448], [9.6, 9.682, 22.182], [0.021, 4.538, 18.154], [9.466, 2.898, 16.418], [0.213, 0.932, 21.903], [6.932, 7.932, 23.273], [5.78, 2.682, 23.712], [4.341, 2.68, 22.193], [2.972, 9.674, 23.655], [2.075, 6.455, 19.596], [0.528, 6.182, 23.718], [9.778, 9.651, 20.095], [5.781, 6.185, 23.712], [4.625, 2.703, 19.929], [9.901, 2.775, 20.133], [6.933, 4.433, 23.278], [2.971, 6.177, 23.666], [1.852, 2.518, 19.864], [0.214, 4.43, 21.906], [9.598, 2.682, 22.185], [0.897, 7.992, 19.86], [2.935, 0.93, 21.707], [5.461, 4.43, 21.896], [2.972, 2.673, 23.671], [1.459, 1.189, 17.694], [9.599, 6.182, 22.181], [0.523, 5.871, 14.198], [0.529, 2.68, 23.722], [9.176, 5.924, 16.298], [5.348, 4.58, 17.462], [9.552, 1.018, 18.379], [7.05, 2.495, 19.106], [0.178, 4.742, 15.982], [9.084, 6.333, 18.278], [2.897, 4.305, 18.45], [10.391, 1.066, 16.36], [5.462, 7.928, 21.887], [4.344, 6.178, 22.192], [2.938, 7.918, 21.707], [8.22, 2.686, 23.65], [8.756, 9.529, 18.251], [9.215, 9.967, 16.332], [1.816, 9.733, 19.6], [1.681, 7.928, 23.292], [1.679, 4.427, 23.298], [8.188, 4.432, 21.693], [3.14, 2.932, 16.21], [3.576, 4.802, 16.543], [8.188, 0.936, 21.693], [6.929, 0.933, 23.276], [10.05, 6.206, 20.111], [0.658, 0.876, 19.688], [8.22, 9.683, 23.643], [1.333, 4.617, 19.776], [1.846, 5.723, 16.434], [5.772, 0.854, 19.487], [2.936, 4.42, 21.714], [0.53, 9.68, 23.719], [4.345, 9.678, 22.184], [4.312, 5.539, 14.721], [1.681, 0.928, 23.294], [10.375, 7.985, 18.106], [0.216, 7.933, 21.898], [5.875, 4.386, 19.35], [5.781, 9.682, 23.706], [8.22, 6.186, 23.645], [7.721, 7.762, 18.632], [8.19, 7.93, 21.691], [5.164, 9.56, 20.141], [4.483, 0.873, 17.99], [5.459, 0.932, 21.891], [8.856, 3.043, 18.521], [3.113, 2.276, 18.276], [7.806, 4.839, 18.743], [0.784, 8.272, 15.262], [6.984, 4.09, 14.888], [1.089, 0.802, 12.057], [5.324, 6.17, 20.012], [3.824, 8.495, 18.081], [2.374, 2.032, 14.634], [6.383, 7.875, 20.116], [7.017, 10.373, 18.296], [1.022, 0.667, 14.884], [6.169, 0.246, 15.603], [2.697, 4.461, 12.926], [6.906, 2.845, 10.649]]}, "run_times": ["melt and quench of 2 cells with the learned potential PET-MAD, 64 runs (157 atoms): 2,213 to 6,063 s each on 4 vCPUs (AMD EPYC, Intel Xeon).", "r²SCAN relaxation, 122 runs (157 atoms): 121 to 1,077 s each on 16 vCPUs (AMD EPYC, Intel Xeon).", "HSE06 single point, 4 runs (157 atoms): 434 to 821 s each on 16 vCPUs (AMD EPYC, Intel Xeon)."]}